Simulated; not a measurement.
{"formula": "WS2", "space_group": "P-6m2", "property": "point defect", "of": {"defect": "Mo on W's site", "site": ["W", "2h", "1/3", "2/3", 0.3233]}, "method": {"name": "HSE06 supercell at one k-point, with the atoms held where r²SCAN+rVV10 left them after a search in PBEsol, and corrected for its size", "program": "VASP 6.6.1, with our DFT code for the band gap and the permittivities, and pydefect 0.10.1 for the correction", "known_error": "Twelve levels of V to Ni in five semiconductors, none an oxide or halide, lay 0.2 eV too near the valence band on average and up to 0.75; those tests had no 4d or 5d guest."}, "notes": ["Charges from +2 to 0 were calculated, in a supercell of 81 atoms whose images lie 9.5 Å apart. There, at one mean-value k-point, away from Γ, VASP relaxed eleven defect structures with PBEsol, and then, with r²SCAN+rVV10, the best at each charge that the defect held. A relaxation stops, often at its first step in the second functional, once it is predicted to gain under 4 meV more in the first or 8 meV in the second, and that gain is counted. One that runs out of steps may have up to 50 meV left. The size correction (after Kumagai and Oba) uses a static permittivity of 4.8 to 12.9 by axis. Of two sites it is on the one that is lowest at a charge of +2, by 0.15 eV in PBEsol. Its other charges were started only there, and on another site its levels may differ.", "VASP then ran HSE06 on one of the defect's structures and on the perfect cell, with the atoms held. Those are the states that were stable in r²SCAN or might become so, with any other spin that lay lowest in PBEsol but that neither of the two could hold, and the hybrid hasn't tested any other charge. The valence-band top is the perfect cell's highest level, moved by r²SCAN's step from its k-point to the true top, and the gap of 1.7 eV is HSE06's by our DFT code. These values leave out spin–orbit coupling, which narrows the ground state's gap by 0.07 eV.", "Each charge's spin was chosen at a k-point that splits degenerate levels, and in PBEsol unless another came close there, so a higher one may be the true one. Only the nearest neighbours are listed, so longer bonds may be left out.", "The remaining notes are on the crystal's structure and ground state.", "The gap in r²SCAN+rVV10 is typically 20 to 30% too narrow, by our tests."], "caution": "Some of these results are doubtful; see the notes after them.", "values": {"host_band_gap_eV": 1.68, "stable_charges": [0], "further_charges_may_be_stable": true, "transition_levels": []}, "structure": {"cell": {"a": 3.169, "c": 19.319}, "sites": [["W", "1a", 0, 0, 0], ["W", "2h", "1/3", "2/3", 0.3233], ["S", "2g", 0, 0, 0.2424], ["S", "2g", 0, 0, 0.4042], ["S", "2h", "1/3", "2/3", 0.0809]], "relaxed_in": "r²SCAN+rVV10", "starting_structure": "a calculated one from the Alexandria database"}, "ground_state": {"method": "r²SCAN+rVV10", "program": "our DFT code", "energy_above_hull_meV_per_atom": 8, "magnetic_order": "none"}, "notes_on_the_results": {"notes": ["The defect is neutral at every Fermi level, with no level found in the gap. No positive state was found to be stable in the gap. No negative state was found to be stable in the gap.", "Counting from the valence-band top, the study from r²SCAN+rVV10's energies, in the same gap, has no level in the gap.", "At a charge of 0, it has 6 S at 2.40 Å, where W had 6 S at 2.41 Å.", "Where Mo has a partly filled d or f shell, its levels are less sure, since its structures and spins come from semilocal functionals, and a hybrid too can misplace such a shell. No run was made at a negative charge, since the search stops where PBEsol shows no level of the defect's own for more electrons, so such a state isn't ruled out.", "The remaining notes are on the crystal's structure and ground state.", "The crystal lies 8 meV per atom above another structure of this formula, a measured one (COD 9012191) in space group P6_3/mmc."]}, "run_times": {"this_property": ["Our DFT code, r²SCAN single point, 2 runs (9 atoms): 6 s (98 k-points) and 12 s (288 k-points) on 4 vCPUs (AMD EPYC).", "Our DFT code, r²SCAN single point with band energies, 3 runs (9 atoms, 98 k-points): from 6 s (bands at 8 k-points) to 14 s (bands at 67 k-points) on 4 vCPUs (AMD EPYC), summing to 29 s.", "Our DFT code, HSE06 single point with band energies (9 atoms, 162 k-points, bands at 2 k-points): 59 s on 16 vCPUs (Intel Xeon).", "Our DFT code, r²SCAN single point with band energies (9 atoms, 162 k-points, bands at 4 k-points): 9 s on 4 vCPUs (Intel Xeon).", "Our DFT code, r²SCAN DFPT Γ-point phonons, permittivity and Born charges with their ground state (9 atoms, 162 k-points, further k-points of its own for the field's response): 32 s on 16 vCPUs (Intel Xeon).", "pydefect, finite-size charge corrections, 6 runs: 2 to 3 s each on 4 vCPUs (Intel Xeon), summing to 16 s.", "Its runs, timed or not, include those on the perfect crystal, and the semilocal search for the defect's structures."]}}